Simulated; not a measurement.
{"formula": "SrCa3La2Sb2O12", "space_group": "P1", "property": "refractive index and optical absorption", "method": {"name": "r²SCAN by independent particles, moved to HSE06's gap, without excitons, local fields, phonons or spin–orbit coupling", "program": "dft", "known_error": "In our tests on 54 crystals with direct gaps over 1.2 eV, it missed the refractive index measured below the gap by 3% on average, while Abbe numbers were about a quarter too high, and absorption near the edge was often only half the measured."}, "notes": ["If p, d or f levels of Sb form a band edge, spin–orbit coupling mixes them, which can brighten a weak or forbidden transition, though not one that parity forbids. r²SCAN misplaces the f levels of La, so the transitions from or to them are unreliable.", "The remaining notes are on the crystal's structure and ground state.", "The gap in r²SCAN is typically 20 to 30% too narrow, by our tests."], "values": {"refractive_index_at_long_wavelengths": 1.9, "electronic_permittivity": 3.59, "refractive_index_at_589_nm": 1.92, "refractive_index_at_589_nm_by_polarisation": {"at 8° from c": 1.91, "at 24° from b": 1.93, "at 25° from a": 1.93}, "birefringence_at_long_wavelengths": 0.024, "birefringence_at_589_nm": 0.025, "abbe_number": 46, "onset_of_direct_absorption_at_1_per_μm_eV": 6.09, "onset_above_band_gap_eV": 0.37, "onset_of_direct_absorption_at_10_per_μm_eV": 6.33, "direct_absorption_at_589_nm_per_μm": 0, "efficiency_of_an_ideal_solar_cell_0.5_μm_thick_by_direct_absorption_percent": 0.0}, "structure": {"cell": {"a": 5.719, "b": 5.911, "c": 8.215, "alpha": 90.05, "beta": 90.09, "gamma": 90.08}, "sites": [["Sr", "1a", 0.0003, -0.0008, 0.0018], ["Ca", "1a", 0.4883, 0.9548, 0.7495], ["Ca", "1a", 0.5005, 0.4031, 0.5016], ["Ca", "1a", 0.9864, 0.4476, 0.2534], ["La", "1a", 0.4722, 0.5019, -0.0004], ["La", "1a", 0.9754, 0.8988, 0.4981], ["Sb", "1a", 0.4854, 0.9536, 0.2541], ["Sb", "1a", 0.9897, 0.4506, 0.7476], ["O", "1a", 0.1005, 0.4926, 0.5199], ["O", "1a", 0.1749, 0.7249, 0.8073], ["O", "1a", 0.2042, 0.7662, 0.2124], ["O", "1a", 0.2703, 0.2682, 0.8039], ["O", "1a", 0.314, 0.2365, 0.1923], ["O", "1a", 0.3811, 1.0058, 0.4827], ["O", "1a", 0.5756, 0.9071, 0.0221], ["O", "1a", 0.6663, 0.6747, 0.3161], ["O", "1a", 0.7103, 0.6369, 0.6944], ["O", "1a", 0.7704, 0.1334, 0.3021], ["O", "1a", 0.8131, 0.1709, 0.6892], ["O", "1a", 0.8798, 0.4209, 0.9792]], "relaxed_in": "r²SCAN", "starting_structure": "a calculated one from the Materials Project"}, "ground_state": {"method": "r²SCAN", "program": "dft", "energy_above_hull_meV_per_atom": 0, "magnetic_order": "none"}, "notes_on_the_results": {"notes": ["Every transition is moved up by 1.09 eV, which makes the least direct gap 5.95 eV, as in HSE06. The band gap in HSE06 is 5.72 eV, and without phonons nothing is absorbed between the two.", "The transition across r²SCAN's least direct gap, at Γ, is weak: its Kane energy 2|p|²/m is 0.07 eV, as a mean over polarisations. The first transition at that point whose mean Kane energy is 1 eV or more lies 0.14 eV higher.", "The polarisations' onsets lie close together: their spread, from where one reaches 1 per μm to where all do, is 0.05 eV.", "Up to 13 eV, the mean ε₂, smoothed, has a peak of 6.3 at 10.0 eV.", "The onsets share the error of HSE06's gap. In our tests on crystals other than halides to which it gave 4 to 6 eV, HSE06 missed 14 measured band gaps by 0.4 eV on average, nearly always too narrow, and 28 edges of absorption by as much, either way."]}, "run_times": {"this_property": ["HSE06 single point with band energies (20 atoms, 24 k-points, bands at 6 k-points): 50 s on 16 vCPUs (AMD EPYC).", "r²SCAN single point with independent-particle optics, 2 runs (20 atoms, 64 k-points): 33 s (1 k-point for the optics, 82 empty bands) and 6.7 min (104 empty bands) on 16 vCPUs (AMD EPYC).", "Together these used 2.2 vCPU-hours."]}}